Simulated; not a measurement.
{"formula": "Cu2O(SO4)", "space_group": "C2/m", "property": "altermagnetism and spin splitting", "method": {"name": "r²SCAN", "program": "dft", "known_error": "Its classing of a given order agreed with a second analysis for all 137 antiferromagnets in our tests, so it is as sure as the calculated order and structure."}, "notes": ["The remaining notes are on the crystal's structure and ground state.", "r²SCAN can choose the wrong magnetic order, or give one to a crystal that really has none."], "caution": "The crystal's structure or ground state is in some doubt; see the notes after the results.", "values": {"is_altermagnet": false, "largest_spin_moment_within_a_sphere_μB": 0.65, "best_other_order_less_best_altermagnet_meV_per_magnetic_atom": -4.9}, "measured": ["Measured: ordered moment 0.86 μB (monoclinic dolerophanite, for Cu, 1.5 K, neutron powder diffraction)."], "structure": {"cell": {"a": 9.352, "b": 6.304, "c": 7.67, "beta": 122.57}, "sites": [["Cu", "4e", 0.25, 0.25, 0], ["Cu", "4i", 0.0723, 0, 0.2183], ["S", "4i", 0.4013, 0, 0.6842], ["O", "4i", 0.1505, 0, 0.0214], ["O", "4i", 0.2976, 0, 0.457], ["O", "4i", 0.3009, 0, 0.7778], ["O", "8j", 0.0137, 0.3076, 0.7495]], "relaxed_in": "r²SCAN", "starting_structure": "a measured one from the Crystallography Open Database"}, "ground_state": {"method": "r²SCAN", "program": "dft", "energy_above_hull_meV_per_atom": 17, "magnetic_order": "antiferromagnetic"}, "notes_on_the_results": {"notes": ["In the calculated order, spins are parallel out to 2.86 Å, and opposed in half of the Cu1–Cu2 pairs at 2.99 Å and in all of the Cu1–Cu1 pairs at 3.15 Å. An element's sites are numbered as they come in the structure. The real crystal's pattern can be another.", "It isn't an altermagnet, since a translation takes one spin's atoms to the other's, which makes the two spins' bands the same at every k-point. Of the orders that were searched, the best altermagnet lies 4.9 meV per Cu higher. That compares the best order of each sort on the structure and k-points of the search's rougher runs, and so leaves out what each gains by relaxing.", "The remaining notes are on the crystal's structure and ground state.", "In its magnetic order, a distortion shifts atoms by up to 0.02 Å, which is averaged out in the structure that is given.", "Without a U, the gap in r²SCAN of a compound with moments on an open d shell can be several times too narrow."]}}